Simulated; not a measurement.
{"formula": "Sc3SeI4Cl3", "space_group": "P3m1", "property": "effective masses", "method": {"name": "r²SCAN+rVV10 without spin–orbit coupling or phonons, as the bare bands' conductivity masses, averaged over each edge's carriers at 300 K", "program": "The DFT code and BoltzTraP2 26.3.1", "known_error": "In our tests against HSE06 with spin–orbit coupling, r²SCAN's mean masses were 8% off for the electrons of 12 semiconductors and 13% off for the holes of nine, which were mostly too light."}, "notes": ["A carrier's mass is the harmonic mean over directions.", "The distance to the next band is the least at one k-point, among the states within 0.1 eV of the edge.", "Spin–orbit coupling on its heavy atoms can change the masses markedly.", "Spin–orbit coupling splits a degenerate valence top, and can make the holes' density-of-states mass lighter.", "Values are capped at 50 mₑ. A heavier mass is only rough, and the interpolation's noise can make it far too light.", "The remaining notes are on the crystal's structure and ground state.", "The gap of a halide in r²SCAN+rVV10 is typically 25 to 35% too narrow, by our tests.", "With spin–orbit coupling a gap in r²SCAN+rVV10 is usually too narrow, so it needn't be nearer the real one than the gap without."], "structure": {"cell": {"a": 7.921, "c": 6.487}, "sites": [["Sc", "3d", 0.1527, 0.8473, 0], ["Se", "1a", 0, 0, 0.2404], ["I", "1b", "1/3", "2/3", 0.7366], ["I", "3d", 0.5026, 0.4974, 0.2444], ["Cl", "3d", 0.8504, 0.1496, 0.7821]], "relaxed_in": "r²SCAN+rVV10", "starting_structure": "a calculated one from the Open Quantum Materials Database"}, "values": {"electron_mass_mₑ": 1.9, "electron_masses_by_direction_mₑ": {"in the ab plane": 1.3, "along c": "over 50"}, "electron_density_of_states_mass_mₑ": 6.1, "effective_density_of_conduction_states_at_300_K_per_cm3": 3.8e+20, "conduction_bottom_at": "Γ", "distance_to_the_next_conduction_band_eV": 0.0, "hole_mass_mₑ": 1.4, "hole_masses_by_direction_mₑ": {"in the ab plane": 1.0, "along c": 5.9}, "hole_density_of_states_mass_mₑ": 2.8, "effective_density_of_valence_states_at_300_K_per_cm3": 1.2e+20, "valence_top_at": "Γ", "distance_to_the_next_valence_band_eV": 0.0}, "ground_state": {"method": "r²SCAN+rVV10", "program": "dft", "energy_above_hull_meV_per_atom": 43, "magnetic_order": "none"}, "notes_on_the_results": {"notes": ["Electrons, whose edge lies at Γ: 1.28 mₑ in the ab plane and 400 along c, with a harmonic mean of 1.92. Their density-of-states mass, with all bands and valleys, is 6.08 mₑ. Two bands meet at the edge, to within 5 meV.", "Two bands meet at the valence top, to within 5 meV."]}, "run_times": {"this_property": ["r²SCAN+rVV10 single point with band energies (11 atoms, 36 k-points, bands at 27 k-points): 51 s on 4 vCPUs (Intel Xeon).", "r²SCAN+rVV10 single point with band energies, 4 runs (11 atoms, 36 k-points): from 21 s (bands at 246 k-points) to 83 s (bands at 165 k-points) on 16 vCPUs (Intel Xeon), summing to 3.0 min.", "BoltzTraP2, band interpolation and Boltzmann transport (11 atoms, 5 bands, 410 irreducible k-points): 4 s on 4 vCPUs (Intel Xeon).", "Together these used 52 vCPU-minutes."]}}